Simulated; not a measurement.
{"formula": "MgAuGa2", "space_group": "Cmcm", "property": "orbital make-up of the electronic states", "method": {"name": "r²SCAN, with Löwdin's projections of the states", "program": "our DFT code", "known_error": "In our tests on 61 crystals, our DFT code and VASP agreed within 0.05 eV on a centre and 1 point on a share nine times in ten, but another choice of orbitals often changes a share by 10 to 60% of itself, and typically moves a centre by 0.1 eV, or by 0.3 for an early metal's d and 0.7 for a metal's p."}, "notes": ["Our DFT code projects the states on free atoms' orbitals, made orthogonal by Löwdin's method, and our own script averages over energy, so counts and shares are approximate.", "A shell's centre is the mean energy of the middle 80% of its filled states, over all its element's atoms, and its marks are the means around their 10% and 90% points. Its count includes its share of the bonds, so a formally empty shell has one too.", "Energies are from the Fermi level, and states are counted down to −12 eV, or −17 for Ga 4s and Ga 4p. A shell may have gaps between its marks, so its centre is a mean and needn't be a level. Weight in a distant band can pull a mark far out, and the centre too.", "Densities of states are of both spins, and are converged to about 5%, except beside narrow peaks and in dips. Those at the Fermi level are averaged over about 0.1 eV, so beside a steep edge they take in its tail.", "The rest of the states lies in shells that aren't named, such as most elements' outer s, or in no orbital, as between the atoms. Most metals' empty p shells aren't projected on, so their neighbours' counts and shares take in part of that weight.", "These states are calculated without spin–orbit coupling, which would split Au 5d."], "structure": {"cell": {"a": 4.173, "b": 9.426, "c": 7.285}, "sites": [["Mg", "4c", 0, 0.0797, 0.25], ["Au", "4c", 0, 0.7911, 0.25], ["Ga", "8f", 0, 0.3693, 0.0489]], "relaxed_in": "r²SCAN", "starting_structure": "a calculated one from the Alexandria database"}, "values": {"filled_shells": {"Au 5d": {"electrons_per_atom": 9.5, "centre_eV": -5.87, "lower_mark_eV": -6.9, "upper_mark_eV": -4.5}, "Ga 4s": {"electrons_per_atom": 1.3, "centre_eV": -6.72, "lower_mark_eV": -10.0, "upper_mark_eV": -1.8}, "Ga 4p": {"electrons_per_atom": 2.6, "centre_eV": -3.83, "lower_mark_eV": -8.3, "upper_mark_eV": -0.8}}, "states_at_the_fermi_level_per_eV_per_atom": 0.28, "mean_states_per_eV_per_atom_in_ranges_from_the_fermi_level": {"−1.5 to 0 eV": 0.3, "−0.3 to 0 eV": 0.27, "0 to 0.3 eV": 0.25, "0 to 1.5 eV": 0.25}, "shares_at_the_fermi_level_percent": {"Ga 4p": 56, "Ga 4s": 12, "Au 5d": 6, "the rest": 26}, "states_at_the_fermi_level_per_eV_per_atom_of_its_element": {"Au 5d": 0.068, "Ga 4s": 0.065, "Ga 4p": 0.31}}, "ground_state": {"method": "r²SCAN", "program": "our DFT code", "energy_above_hull_meV_per_atom": 20, "magnetic_order": "none"}, "notes_on_the_results": {"notes": ["Within 1.5 eV of the Fermi level the density of states, per eV and atom and averaged over about 0.1 eV, is highest (0.41) at the lower end of that range. Within 1.5 eV of the Fermi level it is lowest (0.19) at +0.55 eV.", "The remaining notes are on the crystal's structure and ground state.", "The crystal's relaxation began in space group P2_1/m with 8 atoms in the primitive cell, and ended within 0.03 Å of the higher symmetry of space group Cmcm."]}, "run_times": {"this_property": ["Our DFT code, r²SCAN single point with density of states (8 atoms, 360 k-points, 2,142-point k-mesh for the density of states): 28 s on 16 vCPUs (AMD EPYC)."]}}